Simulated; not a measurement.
{"formula": "Ag", "space_group": "Fm-3m", "property": "the elastic constants, and the bulk, shear and Young's moduli", "method": {"name": "small strains, starting from the crystal as relaxed in r²SCAN+D4", "program": "our DFT code", "run_in": "r²SCAN+D4", "as_run": ["Our DFT code strained the relaxed crystal, in r²SCAN+D4."], "in_general": "The cell is strained slightly along each independent direction, its atoms are relaxed, and the elastic constants are read from the stresses, in the ground state's own method and magnetic order. The moduli are Hill's means for a dense polycrystal at 0 K. They say how a perfect crystal gives at first, and nothing of when it yields or breaks. Our DFT code, VASP or ABINIT gives the forces and stresses, and our own scripts fit the constants to them. Outside our DFT code they also relax the atoms, and they correct VASP's stress for its cutoff."}, "notes": ["Our DFT code strained the relaxed crystal, in r²SCAN+D4."], "structure": {"cell": {"a": 4.084}, "sites": [["Ag", "4a", 0, 0, 0]], "relaxed_in": "r²SCAN+D4", "starting_structure": "a measured one from the Crystallography Open Database"}, "values": {"bulk_modulus_in_GPa": 110, "shear_modulus_in_GPa": 32, "Young's_modulus_in_GPa": 86}, "notes_on_the_results": {"notes": ["Elastic constants in GPa (atoms relaxed under strains of about 2%): C₁₁ = 132, C₁₂ = 98.8, C₄₄ = 48.5.", "A polycrystal, by Hill's mean: bulk modulus 110 GPa, shear modulus 31.5 GPa, Young's modulus 86.3 GPa, Poisson's ratio 0.37.", "A scan of these strained cells with the program dftd4 found no sharp step in D4."]}, "run_times": {"this_calculation": ["Our DFT code, r²SCAN+D4 relaxation in a fixed cell for the elastic constants, 2 runs (1 atom, 28×28×28 k-mesh, 1 step): 14 to 19 s each on 16 vCPUs.", "Our DFT code, r²SCAN+D4 relaxation in a fixed cell for the elastic constants (1 atom, 28×28×28 k-mesh, 1 step): 4 s on 4 vCPUs (AMD EPYC).", "dftd4, D4 dispersion coefficients under strain (1 atom): 1 s on 4 vCPUs (AMD EPYC).", "Together these used 9.1 vCPU-minutes."]}}